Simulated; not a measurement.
{"formula": "SrZrO3", "space_group": "Pnma", "property": "relaxed structure and ground state", "method": {"name": "r²SCANh", "program": "dft", "in_general": "The crystal is relaxed with density functional theory in a plane-wave PAW code, using r²SCANh, a hybrid of r²SCAN with a tenth of exact exchange, with spin. DFT starts from a learned potential's guess (PET-MAD or PET-OMat) where that lies near the starting structure, and from the starting structure too where the guess goes far. A few collinear magnetic orders are tried wherever a moment survives, and the relaxation keeps the starting symmetry unless such an order lowers it. All this is at 0 K, for perfectly ordered crystals, without zero-point energy, spin–orbit coupling, a Hubbard U or long-range dispersion forces. Here r²SCAN relaxes each crystal first and searches its magnetic orders. r²SCANh then relaxes it again on a coarser k-mesh, and its energy is corrected to the usual mesh by the change that r²SCAN shows between the two. That leaves an error of about 2 meV per atom in an insulator, and up to 20 in a metal. Where both functionals give a crystal no moments and a gap of over 0.15 eV, and r²SCAN shows that the coarser mesh displaces its structure, that is corrected in the same way."}, "structure": {"cell": {"a": 5.828, "b": 8.193, "c": 5.783}, "sites": [["Sr", "4c", 0.0303, 0.25, 0.4936], ["Zr", "4a", 0, 0, 0], ["O", "4c", 0.4818, 0.25, 0.5736], ["O", "8d", 0.2148, 0.5387, 0.7146]], "relaxed_in": "r²SCANh", "starting_structure": "a measured one from the Crystallography Open Database", "before_relaxation": {"space_group": "Pnma", "cell": {"a": 5.811, "b": 8.196, "c": 5.791}, "sites": [["Sr", "4c", 0.0242, 0.25, 0.496], ["Zr", "4a", 0, 0, 0], ["O", "4c", 0.488, 0.25, 0.589], ["O", "8d", 0.208, 0.525, 0.7197]]}}, "values": {"volume_Å3_per_atom": 13.81, "density_g_per_cm3": 5.46, "formation_energy_eV_per_atom": -3.613, "band_gap_eV": 5.16, "least_direct_gap_eV": 5.18, "magnetic_order": "none"}, "measured": ["Measured at an unlisted temperature: a = 5.811 Å, b = 8.196 Å and c = 5.791 Å (Cavalcante et al., Solid State Sciences 9, 1020, 2007; COD 1528398). The relaxed volume is 0.1% larger. In the measured cell, the relaxed fractional coordinates put every atom within 0.13 Å of its measured place."], "notes_on_the_results": {"notes": ["Relaxed SrZrO₃: space group Pnma, 20 atoms in the primitive cell, 13.81 Å³ per atom, 5.46 g/cm³", "Neighbours: Sr has 10 O at 2.52 to 3.29 Å [2 more O at 3.44 Å]. Zr has 6 O (2 at 2.09 and 4 at 2.10 Å) [ZrO₆ octahedron]. O1 has 2 Zr at 2.09 Å (156° apart) and 4 Sr (2 at 2.52 to 2.67 and 2 at 3.23 to 3.29 Å). O2 has 2 Zr at 2.10 Å (156° apart) and 3 Sr (1 at 2.55, 1 at 2.79 and 1 at 2.90 Å). The shortest Sr–Zr distance is 3.42 Å.", "Formation energy: −3.613 eV per atom, from fcc Sr (space group Fm-3m, ferromagnetic in the lowest state that our search found in r²SCANh, unlike the real metal; the moments lower it by about 15 meV per atom), ω-Zr (space group P6/mmm; r²SCANh puts this form 13 meV per atom lower than hcp Zr) and O₂ molecules.", "Magnetism: no moments.", "r²SCAN had relaxed the crystal to 13.89 Å³ per atom.", "Band gap (r²SCANh): 5.16 eV, indirect, from a point near k = (0, 0.08, 0.12) to Γ. At their nearest, the two edges' k-points lie 0.15 Å⁻¹ apart. The least direct gap is 5.18 eV, at Γ. On this structure r²SCAN's gap is 4.30 eV, and its least direct gap is 4.32 eV. Here k is in the reciprocal axes of the conventional cell."]}, "run_times": {"this_calculation": ["r²SCAN single point, 4 runs (20 atoms): from 6 s (18 k-points) to 18 s (36 k-points, spin-polarised) on 4 vCPUs, summing to 53 s.", "r²SCAN relaxation (20 atoms, 36 k-points, 4 steps): 3 s on one H100 GPU.", "r²SCANh relaxation (20 atoms, 18 k-points, 4 steps): 46 s on 16 vCPUs (AMD EPYC).", "r²SCAN single point with band energies (20 atoms, 36 k-points, bands at 73 k-points): 11 s on 16 vCPUs (AMD EPYC).", "r²SCAN single point with band energies, 2 runs (20 atoms, 36 k-points): 8 s (bands at 7 k-points) and 12 s (bands at 33 k-points) on 4 vCPUs (AMD EPYC).", "r²SCANh single point with band energies (20 atoms, 24 k-points, bands at 4 k-points): 26 s on 16 vCPUs (Intel Xeon).", "Together these used 27 vCPU-minutes and 3 s of an H100."]}}